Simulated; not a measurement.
{"formula": "Ta3VS6", "space_group": "P6_322", "property": "altermagnetism and spin splitting", "method": {"name": "r²SCAN", "program": "dft", "known_error": "Its classing of a given order agreed with a second analysis for all 137 antiferromagnets in our tests, so it is as sure as the calculated order and structure."}, "notes": ["The values leave out spin–orbit coupling.", "The remaining notes are on the crystal's structure and ground state.", "r²SCAN can give a metal moments that are too large, or that the real one lacks, and can choose the wrong order."], "caution": "Some of these results are doubtful; see the notes after them.", "values": {"is_altermagnet": false, "largest_spin_moment_within_a_sphere_μB": 1.84, "best_other_order_less_best_altermagnet_meV_per_magnetic_atom": -3.2}, "structure": {"cell": {"a": 5.766, "c": 12.261}, "sites": [["Ta", "2a", 0, 0, 0], ["Ta", "4f", "1/3", "2/3", 0.502], ["V", "2c", "1/3", "2/3", 0.25], ["S", "12i", 0.0019, 0.3335, 0.1275]], "relaxed_in": "r²SCAN", "starting_structure": "a calculated one from the Materials Project"}, "ground_state": {"method": "r²SCAN", "program": "dft", "energy_above_hull_meV_per_atom": 0, "magnetic_order": "antiferromagnetic"}, "notes_on_the_results": {"notes": ["In the calculated order, spins are opposed in 2/3 of the V–V pairs at 5.77 Å and in 1/3 at 6.98 Å. The real crystal's pattern can be another.", "It isn't an altermagnet, since a translation takes one spin's atoms to the other's, which makes the two spins' bands the same at every k-point. Of the orders that were searched, the best altermagnet lies within 4 meV per V of it, which is too close to rank. That compares the best order of each sort on the structure and k-points of the search's rougher runs, and so leaves out what each gains by relaxing.", "The remaining notes are on the crystal's structure and ground state.", "The ground state's bands, in r²SCAN, touch or overlap only slightly, and that functional can close a real gap.", "Spin–orbit coupling takes the ground state's density of states at the Fermi level from 0.06 to 0.10 per eV per atom."]}}